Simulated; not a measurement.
{"formula": "Na2MgSiSe4", "space_group": "I-4", "property": "relaxed structure and formation energy", "method": {"name": "r²SCAN+rVV10", "program": "dft"}, "notes": ["A learned potential took the relaxation's first steps, and DFT finished it. No distortion of lower symmetry was looked for, except any that an order of spins or orbitals brings, so the crystal may be unstable against one.", "The hull is built from a list of measured and predicted phases of these elements, in the same method. Most of those were relaxed by a learned potential and then loosely by DFT, which in a few left the potential's cell as it was.", "A label such as Na1 counts that element's sites, in the structure's order.", "The formation energy is relative to bcc Na, hcp Mg, diamond Si and trigonal Se.", "Our list of phases has no other structure of this formula, so none was compared.", "The gap in r²SCAN+rVV10 is typically 20 to 30% too narrow, by our tests."], "values": {"formation_energy_eV_per_atom": -1.09, "energy_above_hull_meV_per_atom": 32, "cohesive_energy_eV_per_atom": 3.55, "band_gap_eV": 3.15, "gap_is_direct": true, "least_direct_gap_eV": 3.15, "density_g_per_cm3": 3.31, "volume_Å3_per_atom": 25.99, "magnetic_order": "none", "dimensions_of_bonding": 3, "is_polar": false, "nearest_neighbours_Å": {"Si–Se": 2.28, "Mg–Se": 2.55, "Na–Se": 2.8}, "neighbours": {"Na1": "4 Se at 2.80 Å [NaSe₄, with angles of 99 and 135°]", "Na2": "4 Se at 3.09 Å [NaSe₄, with angles of 98 and 135°]", "Mg": "4 Se at 2.55 Å [MgSe₄, with angles of 100 and 130°]", "Si": "4 Se at 2.28 Å [SiSe₄ tetrahedron, angles 106 to 118°]", "Se": "1 Si at 2.28 Å, 1 Mg at 2.55 Å and 2 Na at 2.80 and 3.09 Å"}, "lowest_mixture_of_other_formulas": [{"formula": "Na2SiSe3", "space_group": "P2_1/c", "share_of_atoms": 0.75, "formation_energy_eV_per_atom": -1.006, "structure_is_by_analogy": true}, {"formula": "MgSe", "space_group": "Fm-3m", "share_of_atoms": 0.25, "formation_energy_eV_per_atom": -1.473, "structure_is_from": "the Materials Project"}], "energy_above_that_mixture_meV_per_atom": 32}, "structure": {"cell": {"a": 6.785, "c": 9.032}, "sites": [["Na", "2a", 0, 0, 0], ["Na", "2c", 0, 0.5, 0.25], ["Mg", "2b", 0, 0, 0.5], ["Si", "2d", 0, 0.5, 0.75], ["Se", "8g", 0.188, 0.283, 0.6197]], "relaxed_in": "r²SCAN+rVV10", "before_relaxation": {"source": "a calculated one from the Alexandria database", "space_group": "I-4", "cell": {"a": 6.692, "c": 9.951}, "sites": [["Na", "2a", 0, 0, 0], ["Na", "2c", 0, 0.5, 0.25], ["Mg", "2b", 0, 0, 0.5], ["Si", "2d", 0, 0.5, 0.75], ["Se", "8g", 0.1891, 0.279, 0.6267]]}}, "notes_on_the_results": {"notes": ["Through its 4 Se, each Na shares corners with 4 Na (Na–Se–Na 87°), 4 Mg and 4 Si. Through its 4 Se, Mg shares corners with 8 Na and 4 Si. Through its 4 Se, Si shares corners with 8 Na and 4 Mg.", "No moments survive from a start with parallel spins.", "The band gap is direct, at Γ."], "on_the_method": {"known_error": "On compounds with a large volume per atom in our tests, it missed measured formation enthalpies by 0.06 eV per atom and volumes by 1.7% on average. Its competing phases and elements may have used any of our builds. Put on one zero, their energies agreed within 0.13 meV per atom in nine of ten, but about one magnetic run in fifty ended in another state."}}, "run_times": {"relaxation_and_ground_state": ["The learned potential PET-MAD, first guess at the structure, which DFT may not use (8 atoms): 16 s on 4 vCPUs (AMD EPYC).", "r²SCAN+rVV10 single point, 2 runs (8 atoms): 16 s (4×4×4 k-mesh, spin-polarised) and 16 s (192 k-points) on 4 vCPUs (Intel Xeon).", "r²SCAN+rVV10 relaxation (8 atoms, 4×4×4 k-mesh, 6 steps): 38 s on 4 vCPUs (Intel Xeon).", "r²SCAN+rVV10 single point with band energies, 3 runs (8 atoms, 4×4×4 k-mesh): from 13 s (bands at 16 k-points) to 19 s (bands at 54 k-points) on 4 vCPUs (Intel Xeon), summing to 46 s.", "Together these used 8.8 vCPU-minutes."]}}